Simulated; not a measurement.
{"formula": "Cs2NaTlF6", "space_group": "Fm-3m", "property": "lattice thermal conductivity", "of": {"temperature_K": 600}, "method": {"name": "the phonons' Boltzmann equation with three-phonon, four-phonon and isotope scattering, and wave-like tunnelling between branches, on forces from r²SCAN", "program": "The DFT code, phono3py 4.13 and FourPhonon 1.3, with our own scripts for the force constants", "known_error": "In our tests near 300 K, some in PBEsol, crystals that were too anharmonic for this method or had imaginary modes came out at 0.3 to 4 times the measured value."}, "notes": ["The crystal is taken as perfectly ordered, and any mixing of its elements on one kind of site, as in a solid solution, would usually lower the conductivity, and greatly if their masses differ widely.", "Wavevectors q are in the reciprocal axes of the conventional cell.", "The vibrations are calculated without spin–orbit coupling, which can shift them with such heavy atoms.", "The remaining notes are on the crystal's structure and ground state.", "The gap of a halide in r²SCAN is typically 25 to 35% too narrow, by our tests."], "caution": "Some of these results are doubtful; see the notes after them.", "structure": {"cell": {"a": 8.99}, "sites": [["Cs", "8c", 0.25, 0.25, 0.25], ["Na", "4a", 0, 0, 0], ["Tl", "4b", 0.5, 0.5, 0.5], ["F", "24e", 0.2576, 0, 0]], "relaxed_in": "r²SCAN", "starting_structure": "a calculated one from the Materials Project"}, "values": {"conductivity_W_per_m_K": null}, "ground_state": {"method": "r²SCAN", "program": "dft", "energy_above_hull_meV_per_atom": 0, "magnetic_order": "none"}, "notes_on_the_results": {"notes": ["The conductivity isn't settled, since in displacements as large as thermal motion's at 600 K the cubic forces are 40.5% of the harmonic ones, and we trust force constants of the lattice at rest only up to 30%. The fitted force constants give no imaginary phonon.", "Its phonons' widths are on average 20.6% of their frequencies, counting none as over 100%, where we trust this perturbation theory only up to 8%. Without four-phonon scattering, whose calculated rates are unsure once they are so high, the mean width would be 10.8%. The solution itself came to 0.60 W/(m K), as a mean over directions. That and the figures below may be far off, and count as no values. In our tests, crystals that were too anharmonic mostly came out at 0.4 to 0.9 times their measured conductivities, but CuI at 4 times. The force constants were fitted to the forces in 52 randomly displaced supercells, with Born charges found by perturbation theory with r²SCAN.", "The heat capacity is 2.23 MJ/(m³ K). In displacements as large as classical thermal motion's, the cubic forces are 41% of the harmonic ones. The strongest bonds set that figure, which says little of a loosely held atom. Over all the modes, most of which carry little heat, the phonons' widths are on average 20.6% of their frequencies, and would be 10.8% without four-phonon scattering. Four-phonon collisions make 22% of the scattering of those that carry the heat.", "Half of the heat is carried by phonons below 34 cm⁻¹, and nine tenths below 112, in a spectrum that reaches 456 and whose widest gap runs from 249 to 307. Half is carried by free paths of over 5.6 nm, in modes that hold 0.63% of the heat capacity. Half is carried by phonons that are faster than 1.8 km/s, and half by those that live longer than 2.7 ps. These medians follow whichever modes still carry the heat, so more scattering can raise them.", "By frequency, in steps of 25 cm⁻¹ from zero, the shares of the heat are 33, 42, 11, 3, 2, 1, 1, 2 and 2%, with 5% above 225. By branch, counted from the lowest at each wavevector, the first 6 carry 24, 28, 31, 1, 1 and 1%, and the other 24 together 14%.", "These are the 8 modes with the largest shares of the heat on this mesh of 729 wavevectors, each with its number of equivalent wavevectors, its frequency, speed and lifetime, and their joint share: branch 3 at q = (1/9, 1/9, 1/9), ×8, 24 cm⁻¹, 3.3 km/s, 7.6 ps, 10.7%; branch 3 at q = (1/3, 1/9, 1/9), ×24, 44 cm⁻¹, 2.8 km/s, 2.4 ps, 5.1%; branch 2 at q = (1/9, 1/9, 1/9), ×8, 14 cm⁻¹, 1.9 km/s, 10 ps, 4.8%; branch 1 at q = (1/9, 1/9, 1/9), ×8, 14 cm⁻¹, 1.9 km/s, 10 ps, 4.8%; branch 1 at q = (2/9, 0, 0), ×6, 16 cm⁻¹, 1.9 km/s, 14 ps, 4.4%; branch 2 at q = (2/9, 0, 0), ×6, 16 cm⁻¹, 1.9 km/s, 14 ps, 4.4%; branch 3 at q = (2/9, 0, 0), ×6, 28 cm⁻¹, 3.2 km/s, 4.3 ps, 4.0%; branch 3 at q = (2/9, 2/9, 0), ×12, 39 cm⁻¹, 3.0 km/s, 2.9 ps, 3.8%. The modes nearest Γ also stand for the longer waves that the mesh misses, so their shares, and those of the lowest frequencies, depend on the mesh. The four-phonon rates are sampled at random, so the lifetime and share of a mode that is scattered mostly that way can be far off.", "It would be 20% higher without four-phonon scattering, the same with one isotope of each element, and the same by relaxation times, which treat every collision as resisting the flow. Tunnelling between modes gives 42% of it, or 0.25 W/(m K), which is left out of the shares of the heat above. Our own correction for the longest sound waves, which phono3py's mesh samples poorly, gives 9% of the conductivity. In grains of 100 nm, whose walls scatter every phonon, it is 0.57 W/(m K), or 95% as much. That includes 0.25 W/(m K) of tunnelling, which was calculated again with the walls' scattering added to the modes' widths. Of the heat in those grains, tunnelling aside, half is carried below 38 cm⁻¹ and nine tenths below 134, and the lowest three branches carry 82%. Tunnelling isn't calculated again for the mean values without four-phonon scattering and with one isotope of each element, but is held at 0.25 W/(m K).", "By the fitted force constants, the lowest optical mode at Γ is 71 cm⁻¹, with 100% of its kinetic energy on Cs; and the lowest mode of the waves that double the cell, at L, is 47 cm⁻¹, moving the atoms mostly across the wavevector, with 54% of its kinetic energy on Cs, 33% on Tl and 13% on F. A mode can be low because its atoms are heavy, so these shares needn't show which atom is held most loosely.", "At 600 K its phonons are strongly damped. Heat then also shifts their frequencies, which is left out, and can change the value by a third or more.", "A separate calculation of its harmonic spectrum, by frozen waves, found no imaginary mode at its own wavevectors."]}, "run_times": {"this_property": ["Drawing of randomly displaced supercells: 1 s on 4 vCPUs (AMD EPYC).", "r²SCAN single point, 46 runs: from 9 s (30 atoms, 4 k-points) to 24 s (40 atoms, 2×2×2 k-mesh) on 4 vCPUs (AMD EPYC), summing to 13 min.", "r²SCAN single point, 10 runs (50 atoms): from 8 s (2×2×2 k-mesh) to 12 s (12 k-points) on 16 vCPUs (AMD EPYC), summing to 1.7 min.", "r²SCAN DFPT permittivity and Born charges with their ground state (10 atoms, 4×4×4 k-mesh, further k-points of its own for the field's response): 16 s on 4 vCPUs (AMD EPYC).", "phono3py and FourPhonon, phonon Boltzmann transport with three-phonon scattering and randomly sampled four-phonon processes, after a fit of force constants to given forces (10 atoms, 729 three-phonon q-points): 40 s on 16 vCPUs (AMD EPYC).", "Together these used 92 vCPU-minutes."]}}